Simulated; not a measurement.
{"formula": "FeRuIrGa", "space_group": "F-43m", "property": "optical response and colour of a metal", "method": {"name": "r²SCAN", "program": "dft", "known_error": "In our tests on 21 metals, its reflectance near 633 nm missed the measured one by 4 percentage points in the median, but by 19 to 28 in copper, TiN and AuAl₂, and in an earlier test by 38 in VN."}, "notes": ["The spectrum is that of independent particles, without local fields or spin–orbit coupling. The free electrons' damping isn't calculated, but taken as 0.1 eV. The transitions between bands are smeared by 0.1 eV, and their lifetimes, which would smooth peaks and dips, are left out.", "A reflectance is a flat surface's at normal incidence, and the colour is that of its mirror reflection in daylight. They and ε are means over polarisations. The film is free-standing and has that mean ε, and the sunlight is AM1.5G. The sphere is far smaller than the wavelength, and a value for a range is a mean over photon energy.", "These are the figures of the magnetic order that is given, and can change much with that order. The plasma energy and colour can be far off if the moments are false.", "The lowest plasmon is taken as the first energy at which ε₁ rises through zero with an ε₂ under 2, or under 5 if that zero is sharp. The strongest peak of energy loss can lie far higher. Over 8 eV ε₁ often grazes zero, so the plasmon can be many eV wide, and another zero could have counted. Its energy hasn't been tested against measurement.", "The remaining notes are on the crystal's structure and ground state.", "r²SCAN can give a metal moments that are too large, or that the real one lacks, and can choose the wrong order."], "values": {"unscreened_plasma_energy_of_free_electrons_eV": 4.96, "lowest_plasmon_eV": 20.27, "interband_onset_eV": null, "reflectance_percent": {"450 nm": 61, "550 nm": 54, "633 nm": 55, "650 nm": 55}, "permittivity_at_633_nm": {"ε1": 13, "ε2": 29}, "interband_ε2": {"0.5 eV": 16, "0.75 eV": 18, "1 eV": 15, "1.25 eV": 9.5, "1.5 eV": 14, "2 eV": 29, "3 eV": 21, "5 eV": 8.2}, "colour_CIELAB": {"L*": 79, "a*": 2, "b*": -5, "C*": 6}, "sunlight_absorbed_by_an_opaque_piece_percent": 45, "daylight_through_a_10_nm_film_percent": 15, "absorption_of_a_small_sphere_in_water_um2_per_um3": {"400 to 700 nm": 8.6, "700 to 1350 nm": 4.7}, "mean_interband_ε2_from_800_to_2500_nm": 14}, "structure": {"cell": {"a": 5.989}, "sites": [["Fe", "4a", 0, 0, 0], ["Ru", "4c", 0.25, 0.25, 0.25], ["Ir", "4d", 0.75, 0.75, 0.75], ["Ga", "4b", 0.5, 0.5, 0.5]], "relaxed_in": "r²SCAN", "starting_structure": "a calculated one from the Alexandria database"}, "ground_state": {"method": "r²SCAN", "program": "dft", "energy_above_hull_meV_per_atom": 0, "magnetic_order": "ferromagnetic"}, "notes_on_the_results": {"notes": ["The mean ε₁ first rises through zero at 1.08 eV, but with an ε₂ of 15 that is too damped to count as a plasmon. The lowest zero that is sharp, or has little loss, is the plasmon at 20.27 eV.", "Up to 8 eV, the mean ε₂ of the transitions between bands has local peaks of 33 at 2.6 eV and 6.7 at 6.4 eV. It is already over 1 at 0.3 eV, the lowest energy that is looked at, so no onset is given. A clear window, in which it stays under 1 just above the plasmon, is looked for only where the plasmon lies under 5 eV.", "Between 0.5 and 5 eV, a small sphere of it in water absorbs with its most prominent peak at 1.12 eV, where its cross-section for each volume is 7.8 μm² per μm³ and ε is 1.6 + 13i. By 5 eV that cross-section has risen further, to 65. The sphere's plasmon needs ε₁ near −3.5 and a small ε₂."]}, "run_times": {"this_property": ["r²SCAN single point with independent-particle optics (4 atoms, 16×16×16 k-mesh, 67 bands, k·p interpolation between the k-points, spin-polarised): 89 s on 4 vCPUs (AMD EPYC)."]}}